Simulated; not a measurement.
{"formula": "MoRu3P2", "space_group": "Pmc2_1", "property": "Bader charges", "method": {"name": "r²SCAN, with Bader's analysis of the density", "program": "our DFT code", "known_error": "In our tests on over 100 crystals, our DFT code's and VASP's mean charges of an element differed by 0.01 e in the median, and by about 0.3 e at most, in perchlorates, where our DFT code's match a calculation with all the electrons."}, "notes": ["Sites are numbered by element in the order of the structure's list, and are given only where an element's atoms differ by 0.05 e or more.", "A Bader charge is not an oxidation state: in a salt it's usually smaller, and in an alloy it also counts how the atoms share the space.", "Our own script averages the atoms' charges, and gives any maximum of the density on a bond between two like atoms of a non-metal or metalloid to those atoms.", "Electrons between the atoms, as in an electride, count as an atom's unless the density has a maximum there."], "structure": {"cell": {"a": 3.893, "b": 6.818, "c": 6.002}, "sites": [["Mo", "2a", 0, 0.0879, 0], ["Ru", "2a", 0, 0.3243, 0.3815], ["Ru", "2b", 0.5, 0.1804, 0.665], ["Ru", "2b", 0.5, 0.4055, 0.0533], ["P", "2a", 0, 0.3614, 0.7671], ["P", "2b", 0.5, 0.137, 0.2838]], "relaxed_in": "r²SCAN", "starting_structure": "a calculated one from the Alexandria database"}, "values": {"mean_charges_e": {"Mo": 0.91, "Ru": -0.06, "P": -0.37}, "charges_of_unlike_sites_e": {"Ru1": -0.1, "Ru2": -0.18, "Ru3": 0.11, "P1": -0.31, "P2": -0.43}, "mean_basin_volumes_Å3": {"Mo": 13.1, "Ru": 14.0, "P": 12.2}}, "ground_state": {"method": "r²SCAN", "program": "our DFT code", "energy_above_hull_meV_per_atom": 0, "magnetic_order": "none"}, "run_times": {"this_property": ["Our DFT code, r²SCAN single point with Bader charges (12 atoms, 540 k-points): 67 s on 4 vCPUs (AMD EPYC)."]}}